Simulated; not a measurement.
{"property": "how strain changes a hop's barrier", "host": "zinc-blende BN", "formula": "BN", "defect": "an interstitial Co", "symbol": "Co_i", "method": "Plane-wave PAW DFT, in a supercell of 256 sites with one k-point away from Γ, Gaussian smearing of 0.01 eV and no symmetry, at 0 K and without vibrations, dispersion or spin–orbit coupling. The starts are the lowest form and the highest saddle of the lowest path for long-range travel that a search with elastic bands had found in r²SCAN, without strain and with an older build. r²SCAN relaxed the atoms to 0.005 eV/Å without strain, and to 0.01 at each strain of the series. The saddle, to twice those forces, came from a minimum-mode search that tested its curvature and order once but not its ends, and was mostly followed by relaxations across that mode and our own Newton steps along it. HSE06 and PBEsol each moved the atoms again, without strain. Each method has its own lattice and elastic constants, and its cutoff's middle is 570 eV in r²SCAN, 510 eV in HSE06 and 510 eV in PBEsol. Each relaxed cell was searched for lower electronic states, with an open shell's net spin held. A strained one starts from the unstrained structure and magnetic order, so another form may come lower under strain. Dipoles come from the stress less the perfect supercell's, averaged over the defect's own symmetry.", "known_error": "This kind missed its check against measurements. The main methods missed five measured migration volumes, all small, by 93% of their mean size on average. Only one was in a host with a gap, germanium, where r²SCAN has the right sign but over twice the size. No saddle's anisotropy was checked. A migration volume can depend on the supercell's size, mostly in oxides and Ge. In r²SCAN a larger supercell changed 13 of 77 migration volumes by over 10% and 0.5 Å³, with a median of 19% among those. Ten of them were among the 32 in oxides, and two among the five in Ge.", "definitions": "Strain and stress are positive in tension. The conventional cell's a lies along x and its b in the plane of x and y, and tensors are listed as xx, yy, zz, yz, xz and xy. The elastic dipole is minus the formation energy's slope in the strain, with the atoms' chemical potentials fixed. The relaxation volume is that energy's slope in the pressure, where 1 Å³ is 6.24 meV/GPa. It's the crystal's change of volume at a fixed number of sites. An atom's listed neighbours are only its nearest, and may leave out bonds that are over about a tenth longer. The barrier is the saddle's energy over the lowest form's, which needn't lie beside it, and leaves out the defect's formation. The migration dipole is the saddle's less the mean over the lowest form's orientations, and a positive migration volume means that pressure raises the barrier. Under biaxial strain the crystal is a film on the named plane with a free face, and under uniaxial stress a bar along the named direction with free sides, both by linear elasticity. Slopes are for the printed orientation under each equivalent plane or direction. The series takes at each sign the one that lowers the energy most, as if the defect could turn, and does so for the form and the saddle separately, so it gives the easiest copy of this hop, which needn't be enough for long-range travel. The barrier's slopes hold only while a strain splits the lowest form's orientations by less than kT.", "notes": ["Another form lay within 0.15 eV of the lowest, and could fall below it under strain.", "This charge needn't be the stable one at a given Fermi level.", "At a uniaxial strain of +1% in r²SCAN, the lowest form may have changed its form, as an atom moved 0.20 Å and its energy is 25 meV higher than the stresses account for."], "host_crystal": {"space_group": "F-43m", "a_b_c_Å": {"r²SCAN": [3.61, 3.61, 3.61], "HSE06": [3.596, 3.596, 3.596], "PBEsol": [3.606, 3.606, 3.606]}, "volume_per_atom_Å3": {"r²SCAN": 5.88, "HSE06": 5.81, "PBEsol": 5.86}, "bulk_modulus_GPa": {"r²SCAN": 390, "HSE06": 404, "PBEsol": 386}, "elastic_constants_in_r²SCAN_GPa": {"C11": 823, "C12": 174, "C44": 467}, "band_gap_eV": {"r²SCAN": 5.0, "HSE06": 5.8, "PBEsol": 4.29}, "gap_under_pressure_meV_per_GPa": {"r²SCAN": 3.3, "HSE06": 3.3, "PBEsol": 2.7}}, "lowest_form": {"charge": 0, "net_spin_μB": 1, "structure_in_r²SCAN": {"point_group_within_0.04_Å": "3", "in_words": "One Co lies between the sites, with 3 N at 1.79 Å, 3 B at 1.83 Å, 1 N at 2.08 Å and 3 B at 2.24 Å. The host's other largest moves are B by 0.36 Å, B by 0.36 Å, B by 0.36 Å and N by 0.36 Å. The largest moments, in μB, are 0.91 on Co.", "nearest_atoms_Å": ["Co 0.00 0.00 0.00", "N -0.82 -1.49 0.55", "N 1.49 0.55 0.82", "N -0.55 0.82 -1.49", "B 0.57 -0.20 1.73", "B -1.73 -0.57 -0.20", "B 0.19 1.73 -0.57", "N 1.20 -1.20 -1.20", "B 0.31 -0.24 -2.21", "B 0.24 -2.21 -0.31", "B 2.20 -0.31 -0.24"]}, "Bader_charges_and_volumes_in_r²SCAN": "Co +0.38 e and 7.5 Å³; the perfect host's B +2.26 e and 1.5 Å³; the perfect host's N -2.26 e and 10.3 Å³", "elastic_dipole_eV": {"r²SCAN": [40.2, 40.2, 40.2, -11.2, 11.2, 11.2], "HSE06": [40.5, 40.5, 40.5, -11.4, 11.4, 11.4], "PBEsol": [38.3, 38.3, 38.3, -10.5, 10.5, 10.5]}, "relaxation_volume_Å3": {"r²SCAN": 16.5, "HSE06": 16.0, "PBEsol": 15.9}}, "saddle": {"charge": 0, "net_spin_μB": 1, "structure_in_r²SCAN": {"point_group_within_0.04_Å": "m", "in_words": "One Co lies between the sites, with 4 B at 1.69 to 1.86 Å and 5 N at 1.80 to 1.99 Å. One B has 1 N at 1.43 Å, 2 N at 1.59 Å and 1 Co at 1.69 Å, and lies 0.47 Å from a site of B, which in the perfect crystal has 4 neighbours at a mean 1.56 Å. The host's other largest moves are N by 0.37 Å. The largest moments, in μB, are 0.88 on Co.", "nearest_atoms_Å": ["B -0.23 -0.57 -0.57", "Co 0.23 0.57 0.57", "N -1.31 -1.24 -1.24", "N 0.58 -1.32 0.57", "N 0.58 0.57 -1.32", "B -0.57 1.68 1.68", "N -1.53 0.82 0.82", "B 1.57 -0.23 1.58", "B 1.57 1.58 -0.23", "N 0.55 0.66 2.54", "N 0.55 2.54 0.66"]}, "Bader_charges_and_volumes_in_r²SCAN": "Co +0.24 e and 7.1 Å³; B +1.97 e and 2.1 Å³", "elastic_dipole_eV": {"r²SCAN": [40.9, 36.3, 36.3, 14.6, -6.8, -6.8], "HSE06": [40.2, 36.4, 36.4, 14.2, -8.4, -8.4], "PBEsol": [38.9, 34.8, 34.8, 13.6, -6.4, -6.4]}, "relaxation_volume_Å3": {"r²SCAN": 15.5, "HSE06": 14.9, "PBEsol": 15.0}}, "hop": {"largest_moves_between_its_ends": "Co by (0.0, -1.2, 1.2) Å", "barrier_eV": {"r²SCAN": 0.83, "HSE06": 0.8, "PBEsol": 0.75}, "migration_dipole_eV": {"r²SCAN": [0.7, -3.9, -3.9, 14.6, -6.8, -6.8], "HSE06": [-0.3, -4.1, -4.1, 14.2, -8.4, -8.4], "PBEsol": [0.6, -3.4, -3.4, 13.6, -6.4, -6.4]}, "migration_volume_Å3": {"r²SCAN": -1.0, "HSE06": -1.1, "PBEsol": -0.9}, "slopes_of_the_barrier": {"meV_per_%_of_biaxial_strain": {"(0 0 1), (0 1 0)": {"r²SCAN": 15, "HSE06": 26, "PBEsol": 12}, "(1 0 0)": {"r²SCAN": 80, "HSE06": 81, "PBEsol": 71}}, "meV_per_%_of_strain_under_uniaxial_stress": {"[1 1 0], [1 0 1]": {"r²SCAN": 76, "HSE06": 96, "PBEsol": 70}, "[1 -1 0], [1 0 -1]": {"r²SCAN": -60, "HSE06": -70, "PBEsol": -58}, "[0 1 1]": {"r²SCAN": -105, "HSE06": -99, "PBEsol": -99}, "[0 1 -1]": {"r²SCAN": 186, "HSE06": 181, "PBEsol": 171}}}, "classical_rates_with_an_assumed_prefactor_of_1e13_per_s": {"at_400_°C": {"log10_of_hops_per_s": {"r²SCAN": 6.8, "HSE06": 7.0, "PBEsol": 7.4}, "factor_at_1_GPa_of_pressure": {"r²SCAN": 1.1, "HSE06": 1.1, "PBEsol": 1.1}, "range_of_the_methods_in_decades": 0.6}}}, "agreement_of_the_methods": "Each of the defect's volumes and slopes has 3 methods. Of the 9 that aren't close to zero, they agree on every sign, and their range is a median 12% of the largest size.", "series_in_r²SCAN": {"hydrostatic_pressure": {"volume_change_%": [-1.5, 0.0, 1.5], "pressure_GPa": [6.04, 0.0, -5.69], "lowest_form": {"change_in_formation_energy_meV": [611, 0, -594], "mean_distance_from_Co_to_its_3_nearest_N_Å": [1.778, 1.787, 1.795]}, "saddle": {"change_in_formation_energy_meV": [575, 0, -560], "mean_distance_from_Co_to_its_4_nearest_B_Å": [1.785, 1.793, 1.802]}, "barrier_eV": [0.794, 0.83, 0.864]}, "biaxial_strain_on_(0 0 1)_unless_another_is_named": {"strain_%": [-2.0, -1.0, 0.0, 1.0, 2.0], "stress_GPa": [-19.91, -9.59, 0.0, 8.9, 17.17], "volume_change_per_unit_strain": 1.58, "lowest_form": {"change_in_formation_energy_meV": [1274, 636, 0, -630, -1255], "mean_distance_from_Co_to_its_3_nearest_N_Å": [1.766, 1.778, 1.787, 1.796, 1.805]}, "saddle": {"plane": ["(1 0 0)", "(1 0 0)", null, "(0 0 1)", "(0 0 1)"], "change_in_formation_energy_meV": [1127, 558, 0, -615, -1229], "mean_distance_from_Co_to_its_4_nearest_B_Å": [1.774, 1.783, 1.793, 1.803, 1.816]}, "barrier_eV": [0.684, 0.752, 0.83, 0.846, 0.856]}, "uniaxial_stress_along_[1 1 0]_unless_another_is_named": {"strain_%": [-1.0, 0.0, 1.0], "stress_GPa": [-9.6, 0.0, 8.99], "volume_change_per_unit_strain": 0.79, "lowest_form": {"direction": ["[1 -1 0]", null, "[1 1 0]"], "change_in_formation_energy_meV": [194, 0, -455], "mean_distance_from_Co_to_its_3_nearest_N_Å": [1.784, 1.787, 1.79]}, "saddle": {"direction": ["[0 1 -1]", null, "[0 1 1]"], "change_in_formation_energy_meV": [112, 0, -448], "mean_distance_from_Co_to_its_4_nearest_B_Å": [1.795, 1.793, 1.808]}, "barrier_eV": [0.749, 0.83, 0.838]}}, "run_times": ["r²SCAN relaxation and search for lower states of the perfect supercell, in the DFT code (256 atoms): 100 s on 8 vCPUs (AMD EPYC).", "r²SCAN relaxation and search for lower states, in the DFT code (257 atoms): 559 s on 8 vCPUs (Intel Xeon).", "r²SCAN relaxations and searches for lower states under strain of the perfect supercell, in the DFT code, 7 runs (256 atoms): 153 to 431 s each on 8 vCPUs (AMD EPYC).", "r²SCAN relaxations and searches for lower states under strain, in the DFT code (257 atoms): 2,339 s on 8 vCPUs (AMD EPYC).", "r²SCAN saddle search and search for lower states, in the DFT code (257 atoms): 5,885 s on 8 vCPUs (Intel Xeon).", "r²SCAN saddle searches and searches for lower states under strain, in the DFT code (257 atoms): 14,815 s on 8 vCPUs (Intel Xeon).", "HSE06 relaxation and search for lower states of the perfect supercell, in the DFT code (256 atoms): 29 s on one H200.", "HSE06 relaxation and search for lower states, in the DFT code (257 atoms): 1,307 s on 8 vCPUs (AMD EPYC).", "HSE06 saddle search and search for lower states, in the DFT code (257 atoms): 1,470 s on 8 vCPUs (AMD EPYC).", "PBEsol relaxation and search for lower states of the perfect supercell, in the DFT code (256 atoms): 63 s on 8 vCPUs (AMD EPYC).", "PBEsol relaxation and search for lower states, in the DFT code (257 atoms): 133 s on 8 vCPUs (AMD EPYC).", "PBEsol saddle search and search for lower states, in the DFT code (257 atoms): 119 s on 8 vCPUs (AMD EPYC)."]}